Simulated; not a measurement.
{"reaction": "[TiCl(H₂O)₅]³⁺ + e⁻ ⇌ [TiCl(H₂O)₅]²⁺", "what": "Reduction of Ti(IV) with 1 × chloride, at a net charge of +3, to Ti(III), with no proton", "ligand": {"name": "chloride", "as_a_neutral_molecule": "HCl", "SMILES_without_its_movable_protons,_and_with_its_donors_numbered": "[Cl-:1]"}, "about": "An equilibrium in water at 25 °C and infinite dilution, of the sort that decides what wet etches, cleans and polishes dissolve and keep in solution. A complex here has one central atom, and is given in its lowest form found, with whatever number of bound waters that has. Ions and ligands are crossed to fill series, so many of these species would really precipitate, polymerise or react further, or form too slowly to be seen, and none of that is considered.", "series": ["Reduction of M(IV) with 1 × chloride, at a net charge of +3, to M(III), with no proton", "Reduction of Ti(IV) with 1 × L, at a net charge of +3, to Ti(III), with no proton", "Reduction of Ti(IV) with n × chloride, at a net charge of +3, to Ti(III), with no proton", "Reduction of Ti(IV) with 1 × chloride, at a net charge of q, to Ti(III), with no proton"], "method": {"solvent": "There are two models of the water, both inside a continuum. The fuller one gives each solute 12 explicit outer waters, beyond any that are bound to its centre. The other has no outer waters. The continuum has no hydrogen bonds, and hydrates small or highly charged ions too weakly, so without outer waters a reaction that neutralises charge is often too favourable by many powers of ten.", "structures": "The learned potential OrbMol-v2, with a cheap continuum and corrections from DFT, searched the number of bound waters, the donors, the protons' places, the shape and the conformation. The lowest forms were then relaxed in B3LYP-D4 by PySCF, in C-PCM water with SMD's radii, with def2-SVP on H to F, def2-TZVP on heavier atoms (less the main groups' f functions), and diffuse functions on N, chalcogens and halogens. They were ranked by their free energy in ωB97M-V, the main method, less 8 kJ/mol for each bound water, which is our estimate of its gain from outer waters. The lowest was given outer waters, as were any close second and any likely form with one or two more bound waters, which may last only among outer ones. The lowest of those was then taken, by that method and the potential's vibrations, or by DFT's own where those were in doubt. It's used in every method. The model with no outer waters uses the form from which that cluster was begun, which needn't be its own lowest. Except under its clusters, a species is described below as it is with no outer waters.", "outer_waters": "The learned potential searched about 250 arrangements of the outer waters on that form, and B3LYP-D4 relaxed the whole of the likeliest cluster in which the solute keeps its protons and ligands. Its vibrations are from one-sided differences of DFT's forces, less the potential's estimate of their anharmonic error. A solute X has the chemical potential of X(H₂O)₁₂, less that of (H₂O)₁₂ at a twelfth of the liquid's concentration. One minimum so stands for the liquid's many arrangements. Bound waters may come off as it relaxes, which leaves more than 12 outer ones, and those further ones are subtracted at water's own chemical potential. The solute's conformation isn't searched again among the waters, so it may keep an inner hydrogen bond that they would really open. A free ligand, or an ion with only water's ligands, usually has the mean of two or three independent searches. Any CCSD(T) value with outer waters is ωB97M-V's, plus what CCSD(T) changes in the reaction without them, in which each proton is for this counted as H₃O⁺ less H₂O. There is none if a species has another form among the waters.", "free_energies": "All methods share the terms for nuclear motion: a rigid rotor with B3LYP-D4's unscaled harmonic vibrations, from differences of its forces, with Grimme's free-rotor entropy for modes under about 100 cm⁻¹. Small imaginary wavenumbers, which waters' nearly free turns often give, count as real. The terms include the spin's multiplicity and the symmetry number, which for a complex and its clusters is that of its donors on the nearest ideal polyhedron, halved if it's chiral and its ligand isn't. A linear complex has the whole molecule's, if that is larger. Other forms, conformers and orbital degeneracy aren't counted. Solutes are at 1 mol/L, and water is the pure liquid.", "stand_ins": "So it searched again, with a closed-shell element standing in for the centre, for the outer waters of [TiCl(H₂O)₅]³⁺, and for the outer waters of [TiCl(H₂O)₅]²⁺. DFT relaxed both results with the real element, and the second was taken if it was clearly lower or a new form.", "energies": "Final energies are single points by PySCF, in the def2-TZVPD basis with density fitting, in SMD's continuum of water at 25 °C, with SMD18's radii for Br and I and at least 2 Å for each metal. Elements past Kr have def2's scalar-relativistic core potentials, and there is no other relativity, no spin–orbit coupling and no counterpoise correction. The second continuum is C-PCM, with 1.2 times the van der Waals radii (1.32 Å for H, and at least 2.4 Å for metals) and no surface tensions. The values in a vacuum are on the same structures. There most ions with two or more negative charges don't bind their last electrons, which only the basis holds in. Open shells are unrestricted. Several fillings of the centre's open shell were tried where its levels lie close.", "water": "With outer waters, a water molecule's chemical potential is the step from (H₂O)₁₂ to (H₂O)₁₃, by the means of about 16 searches of each. Without them, it's that of one molecule in the continuum, at 55.34 mol/L.", "protons": "With outer waters, the proton's chemical potential is calculated, as the step from (H₂O)₁₂ to H⁺(H₂O)₁₂. Without them it isn't calculated: its hydration free energy is −1112.5 kJ/mol, which Tissandier and colleagues derived from measurements (as given by Kelly, Cramer and Truhlar, J. Phys. Chem. B 111, 408).", "electrons": "The electron is at the standard hydrogen electrode, with H₂ gas at 1 bar calculated in the same method.", "properties": "Charges, spins and Wiberg's bond orders are of ωB97M-V's orbitals in SMD, in intrinsic atomic orbitals that are built on the free atoms' Hartree–Fock orbitals. The frontier levels are that calculation's too, where the lowest empty one is often a diffuse state, and the dipole is about the centre of mass.", "tests": "Of 464 species that were searched again with twice the starts, 13 came out over 14 kJ/mol lower with outer waters, which is 2.5 powers of ten in a constant, and 13 as much higher. The largest fall was 25 kJ/mol. Of 925 searches of outer waters on ions that had several, 1 ended over 25 kJ/mol above their middle one, or the lower of two. Such a stray is left out, but wouldn't be noticed in a complex with a ligand, which nearly always has only one. In 189 reactions with no outer waters, ωB97M-V/def2-QZVPPD was 2.9 kJ/mol from the main method on average (4.2% of their free energies' mean size). In 189 reactions with no outer waters, ωB97M-V by Psi4 was 0.9 kJ/mol from the main method on average (1.3% of their free energies' mean size).", "runs": "The runs below include those on rival forms, whose warnings needn't apply to the forms that are used."}, "results": [{"model": "with 12 outer waters", "equation": "[TiCl(H₂O)₅]³⁺ + e⁻ ⇌ [TiCl(H₂O)₅]²⁺", "known_error": "Against 76 potentials that were measured, or follow from measured constants, ωB97M-V's values with 12 outer waters were 0.20 V off on average (34% of their mean size), with a mean error of +0.12. The other methods' average misses were: PBE0-D3(BJ) 0.19, r²SCAN-D4 0.31, CCSD(T) 0.08 (on 12). Between like-charged cases that differ only in the ion or the ligand, the 104 changes were off by 35% of their measured mean size, and 96% of the 83 of 0.2 V or more had the right sign. Within one oxidation state, the 46 changes were off by 14% of their measured mean size, and 100% of the 35 of 0.2 V or more had the right sign. The check of ωB97M-V, whose marks were 0.3 V, 50% and 85%, was passed. For the 11 with this case's charges, the mean error was +0.10, with a standard deviation of 0.11. For the 6 with this ligand, the mean error was +0.02, with a standard deviation of 0.19. Too few have this ion to give an error for those.", "scatter": "Independent searches of one solute's outer waters scatter by about 6 kJ/mol, which here is a standard deviation of about 0.08 in the value.", "standard potential against the hydrogen electrode, in V": {"ωB97M-V": 0.88, "PBE0-D3(BJ)": 0.58, "r²SCAN-D4": -0.03}, "agreement": "The 3 methods differ in sign, and span 0.91, or 103% of ωB97M-V's value. They share the structures and the model of the water, whose errors aren't in that spread."}, {"model": "with no outer waters", "equation": "[TiCl(H₂O)₅]³⁺ + e⁻ ⇌ [TiCl(H₂O)₅]²⁺", "known_error": "Against 76 potentials that were measured, or follow from measured constants, ωB97M-V's values with no outer waters were 0.47 V off on average (83% of their mean size), with a mean error of +0.43. The other methods' average misses were: PBE0-D3(BJ) 0.36, r²SCAN-D4 0.27, LC-ωPBE-D3(BJ) 0.44, CCSD(T) 0.29 (on 12). Between like-charged cases that differ only in the ion or the ligand, the 104 changes were off by 29% of their measured mean size, and 99% of the 83 of 0.2 V or more had the right sign. Within one oxidation state, the 46 changes were off by 18% of their measured mean size, and 100% of the 35 of 0.2 V or more had the right sign. The check of ωB97M-V, whose marks were 0.3 V, 50% and 85%, was missed. For the 11 with this case's charges, the mean error was +0.71, with a standard deviation of 0.29. For the 6 with this ligand, the mean error was +0.51, with a standard deviation of 0.38. Too few have this ion to give an error for those.", "standard potential against the hydrogen electrode, in V": {"ωB97M-V": 2.25, "PBE0-D3(BJ)": 1.92, "r²SCAN-D4": 1.41, "LC-ωPBE-D3(BJ)": 2.23}, "agreement": "The 4 methods agree in sign, and span 0.84, or 37% of ωB97M-V's value. They share the structures and the model of the water, whose errors aren't in that spread.", "in_another_continuum": {"ωB97M-V in C-PCM": 2.69}}], "free_energy's_parts_kJ_per_mol, with H₂ as the reductant": {"ωB97M-V energy in a vacuum": -33.2, "ωB97M-V SMD solvation": 962.5, "the protons' cited hydration": -1112.5, "B3LYP-D4 nuclear motion, with spin and symmetry": -34.0, "total with no outer waters": -217.2, "ωB97M-V change to the model with outer waters": 131.8, "total with 12 outer waters": -85.3}, "species": [{"species": "[TiCl(H₂O)₅]³⁺", "spin": "singlet", "coordination_number": 6, "shape": "octahedral", "opposite_each_other": ["Cl and H₂O", "H₂O and H₂O", "H₂O and H₂O"], "bonds_to_the_centre": [{"donor": "Cl", "B3LYP-D4_lengths_Å": [2.193], "ωB97M-V_bond_orders": [1.22]}, {"donor": "H₂O", "B3LYP-D4_lengths_Å": [1.983, 1.984, 1.996, 2.001, 2.035], "ωB97M-V_bond_orders": [0.56, 0.56, 0.52, 0.52, 0.44]}], "ωB97M-V_charges_e": {"Ti": 1.53, "Cl": -0.19, "H₂O, on average": 0.33}, "most_positive_proton": {"on": "O", "ωB97M-V_charge_e": 0.479, "B3LYP-D4_bond_length_Å": 0.977}, "ωB97M-V_levels_eV": {"highest filled": -12.361, "lowest empty": -2.762}, "ωB97M-V_dipole_D": 14.67, "ωB97M-V_SMD_solvation_energy_kJ_per_mol": -1995.5, "B3LYP-D4_zero_point_energy_kJ_per_mol": 329.8, "symmetry_number": 4, "searched": {"relaxations by the learned potential": 264, "constitutions ranked by DFT": 8, "forms that DFT began to relax": 7}, "other_forms": [{"form": "[TiCl(H₂O)₆]³⁺", "spin": "singlet", "shape": "pentagonal bipyramidal", "donors": {"Cl": 1, "H₂O": 6}, "free_energy_above_it_with_no_outer_waters_kJ_per_mol": {"ωB97M-V": 2.2, "PBE0-D3(BJ)": 5.9, "r²SCAN-D4": -2.0, "LC-ωPBE-D3(BJ)": 7.9}}, {"form": "[TiCl(H₂O)₇]³⁺", "spin": "singlet", "shape": "square antiprismatic", "donors": {"Cl": 1, "H₂O": 7}, "free_energy_above_it_with_no_outer_waters_kJ_per_mol": {"ωB97M-V": 29.9, "PBE0-D3(BJ)": 39.4, "r²SCAN-D4": 25.6, "LC-ωPBE-D3(BJ)": 41.7}}], "B3LYP-D4_harmonic_wavenumbers_cm⁻¹": "84 102 143 154 160 168 175 202 203 210 217 227 248 256 283 300 305 316 338 388 432 449 492 497 503 654 661 672 681 689 1560 1563 1565 1576 1590 3652 3656 3664 3672 3689 3736 3737 3748 3750 3777", "B3LYP-D4_atoms_Å": "Ti 0.000 0.000 0.000; Cl 1.665 0.464 1.350; O -1.375 1.061 0.985; O 1.047 -1.155 -1.256; O -0.508 -1.618 1.028; O 0.365 1.557 -1.172; O -1.555 -0.435 -1.239; H -2.475 -0.139 -1.112; H -0.176 1.748 -1.965; H 0.974 -2.128 -1.264; H -2.022 0.652 1.592; H -1.255 -2.195 0.770; H 1.328 -0.850 -2.140; H -1.506 -1.012 -2.023; H 1.070 2.229 -1.102; H -0.075 -1.999 1.816; H -1.734 1.906 0.654", "forms_compared_with_outer_waters": {"about": "Each is from its own search, and as DFT left it. Their free energies are by ωB97M-V and the learned potential's vibrations, and are unsure by about 10 kJ/mol. ", "forms": [{"form": "[TiCl(H₂O)₅]³⁺", "spin": "singlet", "shape": "octahedral", "donors": {"Cl": 1, "H₂O": 5}, "free_energy_kJ_per_mol": 0}, {"form": "[TiCl(H₂O)₆]³⁺", "spin": "singlet", "shape": "pentagonal bipyramidal", "donors": {"Cl": 1, "H₂O": 6}, "free_energy_kJ_per_mol": 40}]}, "its_clusters_with_outer_waters": [{"hydrogen_bonds_given_to_the_outer_waters": 10, "hydrogen_bonds_taken_from_them": 0, "ωB97M-V_charge_on_them_e": 1.2, "B3LYP-D4_bonds_to_the_centre_Å": {"Cl": [2.267], "H₂O": [1.948, 1.962, 1.99, 1.99, 2.008]}, "ωB97M-V_chemical_potential_less_that_with_no_outer_waters_kJ_per_mol": -166.9}], "the_first_cluster's_B3LYP-D4_atoms_Å": "Ti 0.000 0.000 0.000; Cl 2.205 -0.392 0.354; O -0.183 1.271 1.520; O -0.204 -1.220 -1.559; O -0.490 -1.503 1.162; O 0.378 1.474 -1.217; O -1.954 0.370 -0.278; H -2.590 0.666 0.444; H -0.303 2.236 -1.368; H -0.874 -1.969 -1.474; H -0.293 0.944 2.476; H -1.468 -1.786 1.208; H -0.377 -0.784 -2.466; H -2.478 0.036 -1.068; H 1.266 1.700 -1.663; H -0.021 -1.766 2.037; H -0.748 2.101 1.419; O 0.623 -1.969 3.409; H 0.228 -2.706 3.900; H 0.269 -1.146 3.826; O -3.176 -0.055 3.975; H -3.685 0.301 4.720; H -3.328 -1.030 3.986; O -0.901 -0.156 -3.806; H -1.845 -0.144 -3.534; H -0.638 0.777 -3.862; O 2.615 2.007 -2.372; H 3.245 2.449 -1.779; H 2.492 2.626 -3.110; O -3.476 -2.796 3.811; H -4.329 -3.187 4.060; H -2.807 -3.318 4.283; O -2.179 -2.955 -1.372; H -2.115 -3.883 -1.646; H -2.511 -2.952 -0.447; O -1.272 3.391 -1.446; H -2.048 3.168 -1.984; H -1.600 3.451 -0.516; O -1.863 3.259 1.229; H -2.652 2.708 1.448; H -1.863 4.009 1.845; O -3.595 1.188 1.593; H -3.506 0.722 2.465; H -4.536 1.167 1.365; O -3.223 -0.605 -2.368; H -3.079 -1.559 -2.177; H -4.180 -0.481 -2.459; O -0.522 0.438 3.951; H -1.500 0.288 4.056; H -0.264 1.067 4.643; O -2.965 -2.236 1.193; H -3.190 -2.549 2.103; H -3.498 -1.435 1.058"}, {"species": "[TiCl(H₂O)₅]²⁺", "spin": "doublet", "spins_tried": ["doublet"], "ωB97M-V_⟨S²⟩": 0.752, "coordination_number": 6, "shape": "octahedral", "opposite_each_other": ["Cl and H₂O", "H₂O and H₂O", "H₂O and H₂O"], "bonds_to_the_centre": [{"donor": "Cl", "B3LYP-D4_lengths_Å": [2.303], "ωB97M-V_bond_orders": [0.85]}, {"donor": "H₂O", "B3LYP-D4_lengths_Å": [2.068, 2.069, 2.085, 2.086, 2.157], "ωB97M-V_bond_orders": [0.4, 0.4, 0.38, 0.38, 0.31]}], "ωB97M-V_charges_e": {"Ti": 1.38, "Cl": -0.47, "H₂O, on average": 0.22}, "ωB97M-V_spin_on_the_centre": 1.01, "most_positive_proton": {"on": "O", "ωB97M-V_charge_e": 0.45, "B3LYP-D4_bond_length_Å": 0.972}, "ωB97M-V_levels_eV": {"highest filled": -9.695, "lowest empty": -0.102}, "ωB97M-V_dipole_D": 16.95, "ωB97M-V_SMD_solvation_energy_kJ_per_mol": -1033.0, "B3LYP-D4_zero_point_energy_kJ_per_mol": 322.2, "symmetry_number": 4, "searched": {"relaxations by the learned potential": 132, "constitutions ranked by DFT": 4, "forms that DFT began to relax": 6}, "B3LYP-D4_harmonic_wavenumbers_cm⁻¹": "49 68 80 96 100 120 130 138 150 165 167 174 176 190 204 219 220 246 304 345 367 389 413 421 428 553 575 594 599 620 1569 1570 1574 1576 1580 3729 3730 3731 3732 3737 3808 3808 3810 3812 3812", "B3LYP-D4_atoms_Å": "Ti 0.000 0.000 0.000; Cl 0.736 -1.488 -1.597; O -0.825 1.320 -1.387; O 0.730 -1.125 1.598; O 1.715 1.156 0.057; O -1.865 -0.850 0.274; O -0.685 1.380 1.509; H -0.421 2.178 -1.598; H -1.785 1.414 -1.508; H 1.499 -0.840 2.119; H 0.144 -1.623 2.193; H 2.366 1.130 0.778; H 1.807 2.012 -0.395; H -2.680 -0.534 -0.152; H -2.120 -1.382 1.047; H -1.643 1.504 1.619; H -0.286 2.266 1.538", "its_clusters_with_outer_waters": [{"hydrogen_bonds_given_to_the_outer_waters": 10, "hydrogen_bonds_taken_from_them": 0, "ωB97M-V_charge_on_them_e": 0.75, "B3LYP-D4_bonds_to_the_centre_Å": {"Cl": [2.337], "H₂O": [2.079, 2.093, 2.094, 2.098, 2.11]}, "ωB97M-V_chemical_potential_less_that_with_no_outer_waters_kJ_per_mol": -42.1}], "the_first_cluster's_B3LYP-D4_atoms_Å": "Ti 0.000 0.000 0.000; Cl 0.561 -1.546 -1.660; O -0.676 1.484 -1.340; O 0.582 -1.161 1.623; O 1.883 0.913 0.050; O -1.960 -0.708 0.246; O -0.592 1.423 1.418; H -0.156 2.321 -1.279; H -1.631 1.695 -1.204; H 1.273 -0.726 2.190; H -0.166 -1.512 2.176; H 2.301 0.862 0.952; H 1.874 1.856 -0.248; H -2.650 -0.029 0.061; H -2.125 -1.130 1.130; H -0.828 1.210 2.364; H -0.213 2.336 1.443; O 1.196 3.398 -0.758; H 1.664 4.081 -1.261; H 1.022 3.767 0.139; O -2.314 -4.647 2.375; H -1.856 -5.201 3.026; H -3.254 -4.861 2.492; O -2.436 -0.933 5.084; H -2.042 -1.364 5.860; H -3.376 -0.826 5.303; O 1.322 2.426 3.997; H 1.680 2.751 4.856; H 0.446 2.016 4.185; O -1.196 1.306 3.995; H -1.887 2.010 3.952; H -1.615 0.533 4.433; O -1.768 -1.969 2.604; H -1.975 -2.934 2.569; H -2.059 -1.649 3.487; O 2.517 0.415 2.598; H 2.174 1.141 3.176; H 3.382 0.126 2.972; O -3.054 3.297 3.637; H -3.194 3.366 2.679; H -2.728 4.173 3.897; O 0.529 3.871 1.847; H 0.908 3.494 2.684; H -0.117 4.539 2.123; O 4.941 -0.477 3.555; H 5.607 0.225 3.639; H 4.893 -0.871 4.440; O -3.319 1.517 -0.620; H -3.590 2.174 0.042; H -4.046 1.488 -1.262; O 2.443 3.351 6.339; H 1.962 4.085 6.753; H 2.502 2.678 7.035"}], "run_times": ["a search by a learned potential (OrbMol-v2, with a cheap continuum), with single points by B3LYP-D4 in C-PCM water in PySCF, 2 runs (3 to 20 atoms): 18 to 273 s each on 8 vCPUs (AMD EPYC).", "relaxation of the likeliest forms by B3LYP-D4 in C-PCM water, in PySCF, 3 runs (20 to 23 atoms): 126 to 918 s each on 8 vCPUs (AMD EPYC).", "a search by a learned potential (OrbMol-v2, with a cheap continuum), with single points and forces by B3LYP-D4 in C-PCM water in PySCF, 2 runs (20 to 23 atoms): 219 to 268 s each on 8 vCPUs (AMD EPYC).", "relaxation of the likeliest forms by B3LYP-D4 in C-PCM water, in PySCF (3 atoms): 17 s on 4 vCPUs (AMD EPYC).", "vibrations by B3LYP-D4 in C-PCM water, in PySCF, 2 runs (2 to 3 atoms): 5 to 7 s each on 4 vCPUs (AMD EPYC).", "def2-TZVPD single points in PySCF, in four functionals in SMD water, and in ωB97M-V also in C-PCM and a vacuum, 10 runs (2 to 23 atoms): 5 to 955 s each on 4 vCPUs (AMD EPYC).", "vibrations by B3LYP-D4 in C-PCM water, in PySCF, 4 runs (17 to 23 atoms): 207 to 578 s each on 16 vCPUs (AMD EPYC, Intel Xeon).", "a search of outer waters by a learned potential (OrbMol-v2, with a cheap continuum), 3 runs (53 to 56 atoms): 968 to 1,190 s each on 32 vCPUs (AMD EPYC).", "relaxation with outer waters by B3LYP-D4 in C-PCM water, in PySCF, 6 runs (53 to 56 atoms): 696 to 2,360 s each on 16 vCPUs (AMD EPYC, Intel Xeon).", "a search of outer waters by a learned potential (OrbMol-v2, with a cheap continuum), with a closed-shell stand-in for the centre, 3 runs (53 to 56 atoms): 927 to 1,758 s each on 32 vCPUs (AMD EPYC, Intel Xeon).", "def2-TZVPD single points in PySCF, in three functionals in SMD water (56 atoms): 828 s on 32 vCPUs (Intel Xeon).", "def2-TZVPD single points in PySCF, in three functionals in SMD water, 2 runs (53 atoms): 1,306 to 1,679 s each on 16 vCPUs (AMD EPYC).", "vibrations with outer waters by B3LYP-D4 in C-PCM water, in PySCF, 5 runs (53 atoms): 1,703 to 3,427 s each on 32 vCPUs (AMD EPYC, Intel Xeon).", "relaxation by B3LYP-D4 in C-PCM water, in PySCF (2 atoms): 17 s on 4 vCPUs (AMD EPYC)."]}